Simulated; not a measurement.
{"property": "how strain changes a hop's barrier", "host": "zircon-type HfSiO4", "formula": "HfSiO4", "defect": "an interstitial N", "symbol": "N_i", "method": "Plane-wave PAW DFT, in a supercell of 180 sites with one k-point away from Γ, Gaussian smearing of 0.01 eV and no symmetry, at 0 K and without vibrations, dispersion or spin–orbit coupling. The starts are the lowest form and the highest saddle of the lowest path for long-range travel that a search with elastic bands had found in r²SCAN, without strain and with an older build. r²SCAN relaxed the atoms to 0.005 eV/Å without strain, and to 0.01 at each strain of the series. The saddle, to twice those forces, came from a minimum-mode search that tested its curvature and order once but not its ends, and was mostly followed by relaxations across that mode and our own Newton steps along it. HSE06 and PBEsol each moved the atoms again, without strain. Each method has its own lattice and elastic constants, and its cutoff's middle is 570 eV in r²SCAN, 510 eV in HSE06 and 510 eV in PBEsol. Each relaxed cell was searched for lower electronic states. A strained one starts from the unstrained structure and magnetic order, so another form may come lower under strain. Dipoles come from the stress less the perfect supercell's, averaged over the defect's own symmetry. Charged formation energies have Kumagai and Oba's correction, with r²SCAN's static permittivity and its slope in the strain. Their dipoles take the band edge's own slope, in place of the program's estimated offset. A barrier is a plain difference of energies.", "known_error": "This kind missed its check against measurements. The main methods missed five measured migration volumes, all small, by 93% of their mean size on average. Only one was in a host with a gap, germanium, where r²SCAN has the right sign but over twice the size. No saddle's anisotropy was checked. A migration volume can depend on the supercell's size, mostly in oxides and Ge. In r²SCAN a larger supercell changed 13 of 77 migration volumes by over 10% and 0.5 Å³, with a median of 19% among those. Ten of them were among the 32 in oxides, and two among the five in Ge.", "definitions": "Strain and stress are positive in tension. The conventional cell's a lies along x and its b in the plane of x and y, and tensors are listed as xx, yy, zz, yz, xz and xy. The elastic dipole is minus the formation energy's slope in the strain, with the atoms' chemical potentials fixed. The relaxation volume is that energy's slope in the pressure, where 1 Å³ is 6.24 meV/GPa. It's the crystal's change of volume at a fixed number of sites. An atom's listed neighbours are only its nearest, and may leave out bonds that are over about a tenth longer. A charged defect's values depend on where its electrons go, and have the Fermi level tied to the valence band's top unless they name the conduction band. Where a strain splits either edge, dipoles and slopes take its mean. The barrier is the saddle's energy over the lowest form's, which needn't lie beside it, and leaves out the defect's formation. The migration dipole is the saddle's less the mean over the lowest form's orientations, and a positive migration volume means that pressure raises the barrier. Under biaxial strain the crystal is a film on the named plane with a free face, and under uniaxial stress a bar along the named direction with free sides, both by linear elasticity. Slopes are for the printed orientation under each equivalent plane or direction. The series takes at each sign the one that lowers the energy most, as if the defect could turn, and does so for the form and the saddle separately, so it gives the easiest copy of this hop, which needn't be enough for long-range travel. The barrier's slopes hold only while a strain splits the lowest form's orientations by less than kT.", "notes": ["In its lowest form the added N has taken a site of O, and the lattice nearby has made room for the O that it ousted.", "Another path's top lay within 0.15 eV of this saddle, and could come lower under strain.", "This charge needn't be the stable one at a given Fermi level.", "The series changes the barrier by more than the margin at which the search met another saddle on this path and another form. No such rival was strained, so at the larger strains this needn't be the barrier to travel.", "Without strain, one such path runs only along one line, or any equivalent one, and the search found none as low that spreads further."], "host_crystal": {"space_group": "I4_1/amd", "a_b_c_Å": {"r²SCAN": [6.581, 6.581, 5.971], "HSE06": [6.591, 6.591, 5.958], "PBEsol": [6.582, 6.582, 5.965]}, "volume_per_atom_Å3": {"r²SCAN": 10.78, "HSE06": 10.78, "PBEsol": 10.77}, "bulk_modulus_GPa": {"r²SCAN": 235, "HSE06": 231, "PBEsol": 226}, "elastic_constants_in_r²SCAN_GPa": {"C11": 448, "C12": 69, "C13": 156, "C33": 501, "C44": 117, "C66": 53}, "band_gap_eV": {"r²SCAN": 5.99, "HSE06": 7.24, "PBEsol": 5.37}, "gap_under_pressure_meV_per_GPa": {"r²SCAN": 24.8, "HSE06": 24.6, "PBEsol": 22.8}}, "lowest_form": {"charge": -3, "net_spin_μB": 0, "structure_in_r²SCAN": {"point_group_within_0.1_Å": "1", "in_words": "One N has 1 Si at 1.65 Å and 2 Hf at 2.05 to 2.13 Å, and lies on a site of O, which in the perfect crystal has 3 neighbours at a mean 2.00 Å. One O lies between the sites, with 2 Si at 1.74 to 1.78 Å and 1 Hf at 2.21 Å. One O has 1 Si at 1.66 Å, 1 Hf at 2.09 Å and 1 Hf at 2.39 Å, and lies 0.72 Å from a site of O, which in the perfect crystal has 3 neighbours at a mean 2.00 Å. The host's other largest moves are O by 0.60 Å.", "nearest_atoms_Å": ["O -0.78 -1.03 -0.60", "O 1.35 -0.44 -0.40", "N -0.57 1.48 1.00", "Si 0.63 1.58 2.12", "Si 0.52 -1.55 0.52", "Si -2.37 -1.67 -0.88", "Hf -2.58 1.52 0.61", "Hf 0.59 1.47 -0.77", "O -1.55 -2.24 -2.25", "Hf 0.53 -1.71 -2.26"]}, "Bader_charges_and_volumes_in_r²SCAN": "N -1.99 e and 14.9 Å³; O -1.58 e and 10.9 Å³; O -1.49 e and 11.4 Å³; the perfect host's Hf +2.81 e and 9.4 Å³; the perfect host's O -1.53 e and 13.1 Å³; the perfect host's Si +3.32 e and 2.8 Å³", "elastic_dipole_eV": {"r²SCAN": [5.9, 6.3, 19.4, 2.7, -0.4, 1.1], "HSE06": [6.0, 6.6, 19.7, 2.6, -0.5, 1.1], "PBEsol": [4.8, 4.9, 17.6, 2.5, -0.4, 0.9]}, "relaxation_volume_Å3": {"r²SCAN": 6.2, "HSE06": 6.4, "PBEsol": 5.5}, "relaxation_volume_with_the_Fermi_level_at_the_conduction_band_Å3": {"r²SCAN": -5.7, "HSE06": -5.5, "PBEsol": -5.5}}, "saddle": {"charge": -3, "net_spin_μB": 0, "structure_in_r²SCAN": {"point_group_within_0.1_Å": "2", "in_words": "One N lies between the sites, with 2 Si at 1.84 to 1.85 Å and 2 Hf at 2.42 to 2.44 Å. One O has 1 Si at 1.71 Å and 2 Hf at 2.08 to 2.23 Å, and lies 0.72 Å from a site of O, which in the perfect crystal has 3 neighbours at a mean 2.00 Å. The host's other largest moves are O by 0.71 Å, Si by 0.38 Å and Si by 0.37 Å.", "nearest_atoms_Å": ["O -1.17 -0.07 0.22", "N 1.17 0.07 -0.22", "Si -0.21 -0.97 -0.87", "Si 2.56 -0.97 0.42", "Hf -0.35 1.83 0.47", "Hf -0.50 -1.22 2.01", "O 3.52 -0.06 -0.67", "Hf 2.71 1.83 -0.92"]}, "Bader_charges_and_volumes_in_r²SCAN": "N -2.10 e and 13.6 Å³; O -1.47 e and 11.0 Å³", "elastic_dipole_eV": {"r²SCAN": [-2.0, -2.4, 16.2, 0.0, -5.4, 0.0], "HSE06": [-2.0, -2.1, 16.5, 0.0, -5.5, 0.0], "PBEsol": [-3.3, -3.4, 14.6, 0.0, -5.1, 0.0]}, "relaxation_volume_Å3": {"r²SCAN": 1.4, "HSE06": 1.4, "PBEsol": 0.5}, "relaxation_volume_with_the_Fermi_level_at_the_conduction_band_Å3": {"r²SCAN": -10.6, "HSE06": -10.5, "PBEsol": -10.5}}, "hop": {"largest_moves_between_its_ends": "N by (-0.7, 0.0, 1.1) Å", "barrier_eV": {"r²SCAN": 1.67, "HSE06": 1.7, "PBEsol": 1.47}, "migration_dipole_eV": {"r²SCAN": [-8.0, -8.5, -3.1, 0.0, -5.4, 0.0], "HSE06": [-8.2, -8.3, -3.1, 0.0, -5.5, 0.0], "PBEsol": [-8.1, -8.2, -3.0, 0.0, -5.1, 0.0]}, "migration_volume_Å3": {"r²SCAN": -4.8, "HSE06": -4.9, "PBEsol": -4.9}, "slopes_of_the_barrier": {"meV_per_%_of_biaxial_strain": {"(0 0 1)": {"r²SCAN": 145, "HSE06": 146, "PBEsol": 144}}, "meV_per_%_of_strain_under_uniaxial_stress": {"[1 0 0]": {"r²SCAN": 67, "HSE06": 69, "PBEsol": 67}, "[0 1 0]": {"r²SCAN": 71, "HSE06": 70, "PBEsol": 69}}}, "classical_rates_with_an_assumed_prefactor_of_1e13_per_s": {"at_400_°C": {"log10_of_hops_per_s": {"r²SCAN": 0.5, "HSE06": 0.3, "PBEsol": 2.0}, "factor_at_1_GPa_of_pressure": {"r²SCAN": 1.7, "HSE06": 1.7, "PBEsol": 1.7}, "range_of_the_methods_in_decades": 1.8}}}, "agreement_of_the_methods": "Each of the defect's volumes and slopes has 3 methods. Of the 8 that aren't close to zero, they agree on every sign, and their range is a median 4% of the largest size.", "series_in_r²SCAN": {"hydrostatic_pressure": {"volume_change_%": [-1.5, 0.0, 1.5], "pressure_GPa": [3.67, 0.0, -3.39], "lowest_form": {"mean_distance_from_N_to_its_1_nearest_Si_Å": [1.64, 1.647, 1.654]}, "saddle": {"mean_distance_from_N_to_its_2_nearest_Si_Å": [1.842, 1.845, 1.849]}, "barrier_eV": [1.56, 1.67, 1.772]}, "biaxial_strain_on_(0 0 1)": {"strain_%": [-2.0, -1.0, 0.0, 1.0, 2.0], "stress_GPa": [-9.27, -4.41, 0.0, 3.98, 7.53], "volume_change_per_unit_strain": 1.38, "lowest_form": {"mean_distance_from_N_to_its_1_nearest_Si_Å": [1.639, 1.643, 1.647, 1.651, 1.654]}, "saddle": {"mean_distance_from_N_to_its_2_nearest_Si_Å": [1.841, 1.843, 1.845, 1.846, 1.847]}, "barrier_eV": [1.345, 1.515, 1.67, 1.805, 1.919]}, "uniaxial_stress_along_[1 0 0]_unless_another_is_named": {"strain_%": [-1.0, 0.0, 1.0], "stress_GPa": [-4.13, 0.0, 3.83], "volume_change_per_unit_strain": 0.65, "lowest_form": {"direction": ["[1 0 0]", null, "[0 1 0]"], "mean_distance_from_N_to_its_1_nearest_Si_Å": [1.645, 1.647, 1.648]}, "saddle": {"direction": ["[0 1 0]", null, "[1 0 0]"], "mean_distance_from_N_to_its_2_nearest_Si_Å": [1.844, 1.845, 1.845]}, "barrier_eV": [1.595, 1.67, 1.733]}}, "run_times": ["r²SCAN relaxation and search for lower states of the perfect supercell, in the DFT code (180 atoms): 201 s on 16 vCPUs (AMD EPYC).", "r²SCAN relaxation and search for lower states, in the DFT code (181 atoms): 139 s on 16 vCPUs (AMD EPYC).", "r²SCAN relaxations and searches for lower states under strain of the perfect supercell, in the DFT code, 4 runs (180 atoms): 239 to 641 s each on 16 vCPUs (AMD EPYC).", "r²SCAN relaxations and searches for lower states under strain, in the DFT code (181 atoms): 1,389 s on 16 vCPUs (AMD EPYC).", "r²SCAN saddle search and search for lower states, in the DFT code (181 atoms): 1,187 s on 16 vCPUs (Intel Xeon).", "r²SCAN saddle searches and searches for lower states under strain, in the DFT code (181 atoms): 1,541 s on 16 vCPUs (AMD EPYC).", "HSE06 relaxation and search for lower states of the perfect supercell, in the DFT code (180 atoms): 38 s on one H200.", "HSE06 relaxation and search for lower states, in the DFT code (181 atoms): 45 s on one H100.", "HSE06 saddle search and search for lower states, in the DFT code (181 atoms): 43 s on one H100.", "PBEsol relaxation and search for lower states of the perfect supercell, in the DFT code (180 atoms): 111 s on 8 vCPUs (AMD EPYC).", "PBEsol relaxation and search for lower states, in the DFT code (181 atoms): 362 s on 8 vCPUs (Intel Xeon).", "PBEsol saddle search and search for lower states, in the DFT code (181 atoms): 357 s on 8 vCPUs (Intel Xeon)."]}